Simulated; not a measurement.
{"what": "the N 1s and Si 2p XPS lines at a defect", "defect": "interstitial H", "place": "3.3 Å into the amorphous Si₃N₄ from interface 1, Si(111) under Si₃N₄", "stack": "Si₃N₄ on Si(111)", "model": "The clean cell has 280 atoms and is 11.5 × 13.3 Å in the plane. It repeats 15 Å of Si and 12 Å of amorphous Si₃N₄, with no vacuum. In the plane the Si has r²SCAN's lattice constant (a = 5.444 Å). The film is one small network of about 2.8 g/cm³, which stands in for the glass. 15% of its atoms are H, which its band edges and permittivity leave out. The channel's atoms with one, two and three bonds to N number 11, 0 and 0 at interface 1, and 11, 0 and 0 at interface 2. The cell has one twofold N atom and one fourfold N atom. The cell is one of 48 networks that were annealed by switching bonds under a model of springs, with 25 H atoms on chosen sorts of site. The learned potential PET-MAD relaxed the lowest, and r²SCAN chose among eight for a low energy, a clean gap, a small field in the channel and a usual density. The cell was aged until 47 anneals and pushes with PET-MAD proposed nothing that r²SCAN put 0.01 eV lower. r²SCAN then relaxed its atoms and its period. A real interface has many local structures, and this is only one.", "method": "XPS binding energies by ΔSCF in VASP 6.6.1, with plane waves to 420 eV and PAW potentials, in the screened hybrid HSE06, the meta-GGA r²SCAN and the GGA PBEsol, each self-consistent. A binding energy is the total energy with one core electron taken from one atom, less the ground state's, with the atoms held. The valence electrons relax about the hole. The hole is spherical and has no spin, and the other core electrons are frozen, so there are no multiplets, spin–orbit splittings, satellites or widths. The structures were relaxed beforehand in our DFT code's HSE06. The runs have the one k-point (¼, ¼, ¼). The electron leaves the cell, and the hole's periodic images are removed by this study's own solution of Komsa and Pasquarello's model, with the layers' calculated optical permittivities. That leaves a lone hole at its nearest interface, with the thick layer on each side going on for ever, and with any layer of under 8.5 Å between them as it is. No layer has free carriers. The defect has the lowest form that a search found near its site, from starts that were built by rule or proposed by learned potentials. It's named as it was built, and its bonds show what it became. Only a few of the added and near atoms have a hole. Most near ones were picked for a bond to an added atom or for the largest change of their potential in our DFT code, so they aren't typical. Each charge has the spin that a search for lower electronic states found in our DFT code, and keeps it with the hole. Of the charges that stayed at the defect, those given are up to three that HSE06 has lowest as the Fermi level crosses the gap of Si, with the one at its top, and the neutral one of a bare O vacancy. None under −4 was tried, and those over +4 only for some impurities and added protons. The defect's own images are removed by that model too, with static permittivities, and its cell is lined up with the clean stack at the far atoms. The PAW files are H, N and Si_GW. VASP's warning from BRMIX comes once, as a charged cell's run starts from neutral atoms' densities, and is harmless there. Where mixing didn't settle, a run went on by direct minimisation, and any error from FEXCP is that first try's.", "known_errors": "Against measurements, this study's HSE06 values (r²SCAN's at metals) were off on average by 0.32 eV (28.4%) in 55 shifts of atoms at interfaces or defects (with the right sign in 50 of the 51 of 0.3 eV or more), 0.33 eV (12.1%) in 16 shifts between layers (with the right sign in 16 of the 16 of 0.3 eV or more) and 0.42 eV (42% of a typical shift of 1 eV) in 38 lines counted from another element's or from a metal's Fermi level. Our marks are 25% with nine right signs in ten for each of the first two groups, and 0.5 eV for the third. By those, the first misses. Without GeO₂'s values, whose miss led us to change Ge's PAW file, the first group was 0.29 eV (26.6%) off, and the first misses. 49 more measured values have no calculated one. A measured peak's assignment to a bonding is itself often inferred, and some were measured on another shell, as Ga's and Ge's 3d. Of the shifts in the first two groups, Si's 36 were 0.20 eV (10.8%) off. As a test of the frozen core, HSE06's shifts between gas molecules were set against all-electron ΔSCF in PySCF: N 1s was, on average over 5 shifts, 0.07 eV (2%) off; Si 2p was, on average over 5 shifts, 0.26 eV (12%) too large. In r²SCAN, a cell of twice the area moved six shifts in three clean stacks by up to 0.04 eV (4% of a shift of 1 eV), and a 4 × 4 mesh of k-points by up to 0.01. A shift between two layers includes this model's interface dipole. Its error can only be judged from the band offsets, which have the functional's own error too. In our DFT code's HSE06 its barrier for holes from Si into amorphous Si₃N₄, as a mean over its interfaces, is 0.50 eV (26%) under the median of 5 laboratories' measurements. Over this study's defects the size checks average 0.02, 0.03 and 0.07 eV at charges 0, ±1 and ±2 (about 9, 3 and 6% of the initial-state changes), though far-reaching forms have none. At ±3 and ±4, where few have one, the correction for the defect's images averages 0.4 eV (25%). No higher charge has one, so those are the least sure. ", "conventions": "A shift is positive where the binding energy is higher, and counts from a layer's mean line in the clean stack: N 1s from that of the amorphous Si₃N₄ and Si 2p from that of the Si. A mean line is that of the layer's regular inner atoms, with their mean initial state and the mean screening of up to three of them. A shift's initial-state part is that of the core's Kohn–Sham level in the ground state, and its final-state part is the rest, which comes from how the hole is screened. Each binding energy is calculated as a difference from the same line in a gas, and put on an absolute scale by the measured N 1s at 405.56 eV in NH₃ (as given in Huang, J. Chem. Theory Comput., 20, 7990, 2024) and Si 2p at 107.3 eV in SiH₄ (as given in Ozaki, arXiv:1607.05544, 2016). A shift uses no measured value. The valence edge of Si is its bulk's, at the layer's middle in the clean stack, in each functional's own bands, and a crystal's includes spin–orbit coupling. Its distance from this cell's last filled level is our DFT code's, with r²SCAN's for PBEsol. A measurement from the Fermi level is higher by that level's height over the edge. An IAO charge is an atom's charge in our DFT code's intrinsic atomic orbitals, in HSE06, without the hole. Atoms keep their numbers in the clean stack. A depth counts from the plane that divides two layers, which an interface's own atoms can lie on either side of. Both interfaces are Si(111) under Si₃N₄. Added atoms follow the last. A change is an atom's binding energy with the defect, less its own in the clean stack. Places in Å count from the defect's centre, with z across the layers. A size check is what a cell of twice the area, relaxed again, would add to a line's initial-state part, going by the potential at that atom in our DFT code's HSE06. The values don't include it.", "mean_lines_of_the_clean_stack": [{"line": "Si 2p", "layer": "Si", "inner_atoms": 72, "of_which_a_hole_counts_in_the_mean": 1, "shift_eV": "the zero", "Si 2p binding energy from the valence edge of Si, eV": {"HSE06": 99.15, "r²SCAN": 99.3, "PBEsol": 99.62}, "standard_deviation_of_their_initial_state_shifts_in_PBEsol_eV": 0.1, "slope_of_the_layer's_initial_state_shifts_along_z_in_PBEsol_eV_per_nm": -0.07, "part of the line that is screening by the other layers, in the continuum model, eV": 0.02}, {"line": "Si 2p", "layer": "amorphous Si₃N₄", "inner_atoms": 27, "of_which_a_hole_counts_in_the_mean": 3, "shift_eV": {"HSE06": 2.56, "r²SCAN": 2.65, "PBEsol": 2.35}, "Si 2p binding energy from the valence edge of Si, eV": {"HSE06": 101.71, "r²SCAN": 101.95, "PBEsol": 101.97}, "standard_deviation_of_their_initial_state_shifts_in_PBEsol_eV": 0.29, "slope_of_the_layer's_initial_state_shifts_along_z_in_PBEsol_eV_per_nm": -0.1, "part of the line that is screening by the other layers, in the continuum model, eV": -0.08}, {"line": "N 1s", "layer": "amorphous Si₃N₄", "inner_atoms": 39, "of_which_a_hole_counts_in_the_mean": 3, "shift_eV": "the zero", "N 1s binding energy from the valence edge of Si, eV": {"HSE06": 397.21, "r²SCAN": 397.45, "PBEsol": 397.74}, "standard_deviation_of_their_initial_state_shifts_in_PBEsol_eV": 0.43, "slope_of_the_layer's_initial_state_shifts_along_z_in_PBEsol_eV_per_nm": -0.1, "part of the line that is screening by the other layers, in the continuum model, eV": -0.09}], "the_same_atoms_in_the_clean_stack": [{"atom": "N139", "place": "3.0 Å into the amorphous Si₃N₄ from interface 1", "bonds_angstrom": {"H140": 1.016, "Si217": 1.701, "Si205": 1.704}, "bond_angles_degrees": [112, 119, 121], "iao_charge": -1.06, "N 1s shift, eV": {"HSE06": -0.14, "r²SCAN": -0.11, "PBEsol": -0.16}, "parts_of_PBEsol's_shift_eV": {"initial_state": -0.42, "final_state": 0.26}}, {"atom": "Si217", "place": "4.5 Å into the amorphous Si₃N₄ from interface 1", "bonds_angstrom": {"N247": 1.682, "N139": 1.701, "N243": 1.714, "N242": 1.754}, "iao_charge": 1.5, "Si 2p shift, eV": {"HSE06": 2.14, "r²SCAN": 2.25, "PBEsol": 1.96}, "parts_of_PBEsol's_shift_eV": {"initial_state": 0.53, "final_state": 1.43}}], "with_the_defect": [{"charge": "+1", "net_spin_moment_mu_B": 0, "Fermi levels at which our DFT code's HSE06 has it lowest of the charges that stayed at the defect, in eV over the valence edge of Si where that layer comes nearest, in a gap of 1.13 eV": [0.0, 1.13], "place": "3.3 Å into the amorphous Si₃N₄ from interface 1", "new_bonds_angstrom": {"N139–H281": 1.03}, "atoms_with_a_hole": [{"atom": "N139", "which": "bonded to the added H", "place": "3.0 Å into the amorphous Si₃N₄ from interface 1", "bonds_angstrom": {"H281": 1.028, "H140": 1.037, "Si217": 1.824, "Si205": 1.827}, "iao_charge": -0.84, "N 1s shift, eV": {"HSE06": 3.02, "r²SCAN": 3.0, "PBEsol": 2.74}, "parts_of_PBEsol's_shift_eV": {"initial_state": 2.32, "final_state": 0.42}, "change_eV": {"HSE06": 3.16, "r²SCAN": 3.11, "PBEsol": 2.9}, "parts_of_PBEsol's_change_eV": {"initial_state": 2.73, "final_state": 0.17}, "size_check_eV": 0.01}, {"atom": "Si217", "which": "2.3 Å from the defect's centre", "place": "4.6 Å into the amorphous Si₃N₄ from interface 1", "bonds_angstrom": {"N247": 1.663, "N243": 1.683, "N242": 1.717, "N139": 1.824}, "iao_charge": 1.51, "Si 2p shift, eV": {"HSE06": 3.27, "r²SCAN": 3.35, "PBEsol": 2.99}, "parts_of_PBEsol's_shift_eV": {"initial_state": 1.57, "final_state": 1.42}, "change_eV": {"HSE06": 1.13, "r²SCAN": 1.1, "PBEsol": 1.03}, "parts_of_PBEsol's_change_eV": {"initial_state": 1.04, "final_state": -0.01}, "size_check_eV": 0.01}], "near_atoms_angstrom": {"H281": [0.0, 0.0, 0.0], "N139": [0.91, -0.37, -0.29], "H140": [0.74, -1.34, -0.6], "N220": [-1.62, 1.47, -0.1], "Si217": [1.82, -0.48, 1.29], "Si205": [1.65, 0.76, -1.53], "Si186": [-1.37, 1.23, -1.84], "N252": [-1.47, 0.11, 2.22], "N242": [1.45, 0.95, 2.15], "Si209": [-2.59, 0.45, 0.92], "N225": [0.32, 1.58, -2.3], "N237": [-1.63, -0.45, -2.33], "N247": [1.04, -1.74, 2.05], "Si214": [-0.48, -1.2, 2.74], "N259": [2.55, 1.67, -0.42], "Si183": [1.8, 2.31, 1.08], "Si178": [-1.11, 3.04, 0.58]}, "PBEsol's initial-state changes of the near atoms' lines, with no hole, eV": {"N139 1s": 2.73, "N220 1s": 0.64, "Si217 2p": 1.04, "Si205 2p": 1.04, "Si186 2p": 0.4, "N252 1s": 0.48, "N242 1s": 0.67, "Si209 2p": 0.44, "N225 1s": 0.54, "N237 1s": 0.37, "N247 1s": 0.6, "Si214 2p": 0.45, "N259 1s": 0.61, "Si183 2p": 0.52, "Si178 2p": 0.43}}], "agreement_of_the_functionals_on_the_changes": {"margin": 0.1, "all methods": {"on_each_atom's_sign": {"agree": 2, "disagree": 0}, "on_each_pair's_order": {"agree": 1, "disagree": 0}}, "r²SCAN against HSE06": {"on_each_atom's_sign": {"agree": 2, "disagree": 0}, "on_each_pair's_order": {"agree": 1, "disagree": 0}, "mean_difference": -0.04, "mean_absolute_difference_as_percent_of_the_mean_size": 1.9, "mean_absolute_difference_in_changes_between_atoms_as_percent_of_their_mean_size": 1.0}, "PBEsol against HSE06": {"on_each_atom's_sign": {"agree": 2, "disagree": 0}, "on_each_pair's_order": {"agree": 1, "disagree": 0}, "mean_difference": -0.18, "mean_absolute_difference_as_percent_of_the_mean_size": 8.4, "mean_absolute_difference_in_changes_between_atoms_as_percent_of_their_mean_size": 7.9}}, "median minutes for one hole on 32 CPUs, with each functional starting from the last one's orbitals": {"PBEsol": 4.0, "r²SCAN": 5.7, "HSE06": 24.4}, "run_times": ["single points of the ground state in VASP, in PBEsol, then r²SCAN, then HSE06, 2 runs (280 to 281 atoms): 2,130 to 2,515 s each on 32 vCPUs (AMD EPYC).", "single points with a core hole in VASP, in PBEsol, then r²SCAN, then HSE06, 11 runs (280 to 281 atoms): 1,233 to 2,371 s each on 32 vCPUs (AMD EPYC, Intel Xeon)."]}